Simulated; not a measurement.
{"formula": "MgSn2Te4", "space_group": "C2/m", "property": "electric field gradients and quadrupole couplings", "method": {"name": "r²SCAN+rVV10", "program": "dft", "known_error": "In our tests on 74 crystals, 83 quadrupole couplings of various elements lay typically 10% from the measured ones, and within 25% four times in five, though small ones can be far off."}, "notes": ["The gradients are for atoms at rest. Vzz is the tensor's principal value of largest size. A coupling is the size of eQVzz/h, for the isotope's tabulated quadrupole moment Q (Stone, IAEA, INDC(NDS)-0833, 2021). A site's number counts its element's sites in the structure's order.", "Spin–orbit coupling is left out, which can move the gradients at and beside Sn and Te. In our tests it moved some heavy elements' by next to nothing, and Bi's in Bi₂Se₃ by over half."], "caution": "Some of these results are doubtful; see the notes after them.", "values": {"sites": {"Mg": {"Vzz_1e21_V_per_m2": 0.39, "asymmetry": 0.81, "Vzz_axis": "towards a neighbouring Te", "isotope": "25Mg", "quadrupole_coupling_size_MHz": 1.89, "highest_NQR_line_MHz": 0.515}, "Sn": {"Vzz_1e21_V_per_m2": -14.0, "asymmetry": 0.0}, "Te1": {"Vzz_1e21_V_per_m2": 56.2, "asymmetry": 0.03}, "Te2": {"Vzz_1e21_V_per_m2": 23.6, "asymmetry": 0.09}}}, "structure": {"cell": {"a": 14.87, "b": 4.421, "c": 7.045, "beta": 110.71}, "sites": [["Mg", "2a", 0, 0, 0], ["Sn", "4i", 0.2813, 0, 0.3025], ["Te", "4i", 0.0857, 0, 0.4536], ["Te", "4i", 0.3677, 0, 0.998]], "relaxed_in": "r²SCAN+rVV10", "starting_structure": "a calculated one from the Alexandria database"}, "ground_state": {"method": "r²SCAN+rVV10", "program": "dft", "energy_above_hull_meV_per_atom": 49, "magnetic_order": "none"}, "notes_on_the_results": {"notes": ["Where the asymmetry is near 1, Vzz's sign and axis say little.", "The remaining notes are on the crystal's structure and ground state.", "In r²SCAN+rVV10, a gap as narrow as this crystal's is often half the real one, or less."]}, "run_times": {"this_property": ["r²SCAN+rVV10 single point with electric field gradients (7 atoms, 200 k-points): 19 s on 4 vCPUs (AMD EPYC)."]}}